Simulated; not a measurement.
{"formula": "VFe3Rh4", "space_group": "Pmma", "property": "plasma frequency and Fermi velocity", "method": {"name": "r²SCAN", "program": "The DFT code and BoltzTraP2 26.3.1", "known_error": "In our tests on 28 metals, its plasma frequencies missed the measured ones by 13% in the median and were mostly too high, most of all in the magnets Fe and FeSn, at 1.7 and 2.6 times the measured."}, "notes": ["BoltzTraP2 interpolated the bands from 1104 irreducible k-points. The sums over the Fermi surface are at 300 K, without spin–orbit coupling. The plasma frequency is Drude's, unscreened. All electrons are taken to have one mean free path λ, which isn't calculated. Correlations that make electrons heavier are left out.", "These are the figures of the magnetic order that is given, and can change much with that order.", "The remaining notes are on the crystal's structure and ground state.", "r²SCAN puts the magnetic metals Cr, Fe and Co too low in energy beside many of their compounds, so one that has been made can seem unstable, most of all where that element is among its competing phases.", "r²SCAN can give a metal moments that are too large, or that the real one lacks, and can choose the wrong order."], "caution": "The crystal's structure or ground state is in some doubt; see the notes after the results.", "structure": {"cell": {"a": 8.465, "b": 5.932, "c": 4.288}, "sites": [["V", "2a", 0, 0, 0], ["Fe", "2b", 0, 0.5, 0], ["Fe", "2e", 0.25, 0, 0.4478], ["Fe", "2f", 0.25, 0.5, 0.4514], ["Rh", "4h", 0, 0.2532, 0.5], ["Rh", "4k", 0.25, 0.2542, 0.9501]], "relaxed_in": "r²SCAN", "starting_structure": "a calculated one from the Alexandria database"}, "values": {"plasma_frequency_eV": 3.01, "rms_fermi_velocity_1e5_m_per_s": 2.45, "resistivity_times_mean_free_path_1e-16_ohm_m2": 17.1, "lowest_plasma_frequency_eV": 2.71, "highest_plasma_frequency_eV": 3.25, "resistivity_times_mean_free_path_along_best_axis_1e-16_ohm_m2": 16.2, "resistivity_times_mean_free_path_along_worst_axis_1e-16_ohm_m2": 18.6, "spin_polarisation_of_current_percent": 37}, "ground_state": {"method": "r²SCAN", "program": "dft", "energy_above_hull_meV_per_atom": 64, "magnetic_order": "ferrimagnetic"}, "notes_on_the_results": {"notes": ["The plasma frequency is 3.25 eV along c, 3.04 along a and 2.71 along b, with a root mean square of 3.01.", "The resistivity times λ is 16.2 × 10⁻¹⁶ Ω m² along c, 16.8 along a and 18.6 along b, with a harmonic mean of 17.1.", "The mean plasma frequency is 2.49 eV for the majority spin and 1.69 eV for the minority spin, which add in squares. In these sums the two spins have 0.11 and 0.67 states per eV and atom, with root-mean-square velocities of 5.39 and 1.48 × 10⁵ m/s. With one relaxation time, the current's spin polarisation is 37%, in favour of the majority spin.", "The remaining notes are on the crystal's structure and ground state.", "The crystal's relaxation moved far from the starting structure.", "The ground state leaves out spin–orbit coupling, which is strong on Rh, and can change or remove the moments, and with them the order and any gap."]}, "run_times": {"this_property": ["r²SCAN single point with band energies, 15 runs (16 atoms, 384 k-points, spin-polarised): from 39 s (bands at 69 k-points) to 1.8 min (bands at 221 k-points) on 16 vCPUs (Intel Xeon), summing to 17 min.", "BoltzTraP2, band interpolation and Boltzmann transport, 4 runs (16 atoms): from 11 s (24 bands, 184 irreducible k-points) to 17 s (24 bands, 1,104 irreducible k-points) on 4 vCPUs (AMD EPYC), summing to 53 s.", "Together these used 4.6 vCPU-hours."]}}